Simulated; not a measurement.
{"formula": "MgCo6P4", "space_group": "P-6m2", "property": "plasma frequency and Fermi velocity", "method": {"name": "r²SCAN", "program": "The DFT code and BoltzTraP2 26.3.1", "known_error": "In our tests on 28 metals, its plasma frequencies missed the measured ones by 13% in the median and were mostly too high, most of all in the magnets Fe and FeSn, at 1.7 and 2.6 times the measured."}, "notes": ["BoltzTraP2 interpolated the bands from 336 irreducible k-points. The sums over the Fermi surface are at 300 K, without spin–orbit coupling. The plasma frequency is Drude's, unscreened. All electrons are taken to have one mean free path λ, which isn't calculated. Correlations that make electrons heavier are left out.", "These are the figures of the magnetic order that is given, and can change much with that order."], "caution": "The crystal's structure or ground state is in some doubt; see the notes after the results.", "structure": {"cell": {"a": 6.501, "c": 3.355}, "sites": [["Mg", "1a", 0, 0, 0], ["Co", "3j", 0.5353, 0.4647, 0], ["Co", "3k", 0.1995, 0.8005, 0.5], ["P", "1c", "1/3", "2/3", 0], ["P", "3k", 0.8148, 0.1852, 0.5]], "relaxed_in": "r²SCAN", "starting_structure": "a measured one from the Crystallography Open Database"}, "values": {"plasma_frequency_eV": 2.3, "rms_fermi_velocity_1e5_m_per_s": 2.38, "resistivity_times_mean_free_path_1e-16_ohm_m2": 25.9, "lowest_plasma_frequency_eV": 2.09, "highest_plasma_frequency_eV": 2.68, "resistivity_times_mean_free_path_along_best_axis_1e-16_ohm_m2": 17.7, "resistivity_times_mean_free_path_along_worst_axis_1e-16_ohm_m2": 33.7, "spin_polarisation_of_current_percent": 67}, "ground_state": {"method": "r²SCAN", "program": "dft", "energy_above_hull_meV_per_atom": 0, "magnetic_order": "ferromagnetic", "kind_of_order_is_decided_in_this_method": false}, "notes_on_the_results": {"notes": ["The plasma frequency is 2.09 eV in the ab plane and 2.68 along c, with a root mean square of 2.30.", "The resistivity times λ is 33.7 × 10⁻¹⁶ Ω m² in the ab plane and 17.7 along c, with a harmonic mean of 25.9.", "The mean plasma frequency is 2.10 eV for the majority spin and 0.94 eV for the minority spin, which add in squares. In these sums the two spins have 0.27 and 0.13 states per eV and atom, with root-mean-square velocities of 2.65 and 1.69 × 10⁵ m/s. With one relaxation time, the current's spin polarisation is 67%, in favour of the majority spin.", "The remaining notes are on the crystal's structure and ground state.", "The magnetic order is undecided, since the lowest states are too close to rank with confidence. DFT often gives a metal weak moments that the real one lacks, so this one's may not be real."]}, "run_times": {"this_property": ["r²SCAN single point with band energies, 5 runs (11 atoms, 960 k-points, spin-polarised): from 42 s (bands at 64 k-points) to 2.0 min (bands at 320 k-points) on 16 vCPUs, summing to 6.7 min.", "BoltzTraP2, band interpolation and Boltzmann transport, 3 runs (11 atoms, 10 bands): from 5 s (336 irreducible k-points) to 7 s (154 irreducible k-points) on 4 vCPUs (Intel Xeon), summing to 18 s.", "Together these used 1.8 vCPU-hours."]}}